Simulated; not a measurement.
{"formula": "Sr2Zn2Si", "space_group": "C2/m", "property": "electric field gradients and quadrupole couplings", "method": {"name": "r²SCAN", "program": "dft", "known_error": "In our tests on 74 crystals, 83 quadrupole couplings of various elements lay typically 10% from the measured ones, and within 25% four times in five, though small ones can be far off."}, "notes": ["The gradients are for atoms at rest. Vzz is the tensor's principal value of largest size. A coupling is the size of eQVzz/h, for the isotope's tabulated quadrupole moment Q (Stone, IAEA, INDC(NDS)-0833, 2021). A site's number counts its element's sites in the structure's order."], "caution": "Some of these results are doubtful; see the notes after them.", "values": {"sites": {"Sr1": {"Vzz_1e21_V_per_m2": 3.24, "asymmetry": 0.56, "isotope": "87Sr", "quadrupole_coupling_size_MHz": 23.9, "highest_NQR_line_MHz": 3.89}, "Sr2": {"Vzz_1e21_V_per_m2": -2.8, "asymmetry": 0.02, "isotope": "87Sr", "quadrupole_coupling_size_MHz": 20.7, "highest_NQR_line_MHz": 3.44}, "Zn1": {"Vzz_1e21_V_per_m2": 10.5, "asymmetry": 0.01, "Vzz_axis": "at 89° to its shortest bond (to Si)", "isotope": "67Zn", "quadrupole_coupling_size_MHz": 31.0, "highest_NQR_line_MHz": 9.29}, "Zn2": {"Vzz_1e21_V_per_m2": -7.71, "asymmetry": 0.45, "Vzz_axis": "towards a neighbouring Si", "isotope": "67Zn", "quadrupole_coupling_size_MHz": 22.7, "highest_NQR_line_MHz": 6.58}, "Si": {"Vzz_1e21_V_per_m2": 1.24, "asymmetry": 0.12}}}, "structure": {"cell": {"a": 11.723, "b": 4.306, "c": 11.643, "beta": 114.97}, "sites": [["Sr", "4i", 0.101, 0, 0.3935], ["Sr", "4i", 0.2989, 0, 0.8647], ["Zn", "4i", 0.035, 0, 0.9092], ["Zn", "4i", 0.3936, 0, 0.3817], ["Si", "4i", 0.4312, 0, 0.1815]], "relaxed_in": "r²SCAN", "starting_structure": "a calculated one from the Alexandria database"}, "ground_state": {"method": "r²SCAN", "program": "dft", "energy_above_hull_meV_per_atom": 38, "magnetic_order": "none"}, "notes_on_the_results": {"notes": ["At Sr1, Sr2 and Si, a coarser mesh of k-points may change the gradient by up to a quarter, or by 0.04 × 10²¹ V/m² where it is small."]}, "run_times": {"this_property": ["r²SCAN single point with electric field gradients, 2 runs (10 atoms): 18 s (800 k-points) and 32 s (1,680 k-points) on 16 vCPUs (AMD EPYC)."]}}